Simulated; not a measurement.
{"material": "amorphous Ga₈₉Sn₁₁ oxide", "nominal_atomic_percent": {"Ga": 34.83, "O": 60.86, "Sn": 4.31}, "how_its_cells_were_made": "The learned potential PET-MAD-S 1.6 cooled 6 melts of about 98 atoms (starting temperature 2800 to 3300 K) at 62 to 72 K/ps, with its pressure corrected to DFT's, to 45% of their starting temperature, and then to 300 K in a few ps. VASP, in r²SCAN+rVV10 without spin, then relaxed each glass's atoms and volume at 0 K. Springs kept the hot anions from pairing. So fast a quench leaves more disorder than a real glass has, and the composition may really crystallise or unmix.", "cells": 6, "density": {"method": "The volume that VASP's r²SCAN+rVV10 gave after the learned potential's quench.", "known_error": "It was 4% from the measured density (root mean square) in 45 oxide glasses and dense films.", "g_per_cm3": 5.48}, "thermal_conductivity": {"method": "Calculated by the harmonic theory of Allen and Feldman, in r²SCAN+rVV10 without spin, by our plane-wave PAW DFT code. That relaxed each cell's atoms again at its volume, to 0.003 eV/Å, and found its force constants by perturbation theory, at 500 eV and Γ. They were interpolated to 4×4×4 wavevectors, with the long-ranged forces of the Born charges. A mode's diffusivity sums its couplings to the others by the heat flux, and we gave that sum's delta function a Gaussian's standard deviation of 1.1 meV, which is four spacings of the lower half of the modes. The modes have Bose–Einstein statistics, and the structure is frozen at every temperature. Anharmonicity, the long free paths of sound waves, any electrons' heat and a film's interfaces are left out.", "known_error": "It usually reads low, and it failed its check on films. For about 55 bulk oxide glasses at room temperature, it gave a median 0.8 of the measured value, and 0.65 to 1.1 for eight in ten. About a quarter of those were measured as diffusivities, which we multiplied by our own heat capacities. For 19 oxide and nitride films the median was 0.8 too, but that range was 0.5 to 1.6, and it predicted the changes between one laboratory's films no better than assuming none. In–Zn and In–Ga–Zn oxides read 0.45 to 0.75, and no oxide of Hf or Zr could be checked. Other temperatures are nearly unchecked, and the cold values can be much lower still, as Si₃N₄'s was at 100 K.", "numerical_tests": "In tests on three to fourteen oxide cells each, other k-points, a higher cutoff or HSE06 moved the value at 300 K by under 2%. Twice the atoms moved Al₂O₃'s by 2%, and SiO₂'s by −1 ± 8%. VASP's force constants, with our own sum, agreed within 3% in two cells.", "cautions": ["Some of these results are doubtful; see the notes after them."], "at_300_k_w_per_m_k": 0.904, "its_standard_error_over_the_cells": 0.01, "by_cell_at_300_k_w_per_m_k": {"1": 0.888, "2": 0.903, "3": 0.898, "4": 0.869, "5": 0.915, "6": 0.951}, "thermal_diffusivity_at_300_k_mm2_per_s": 0.35, "by_temperature_w_per_m_k": {"100 K": 0.487, "150 K": 0.656, "200 K": 0.769, "250 K": 0.848, "300 K": 0.904, "400 K": 0.973, "500 K": 1.01, "600 K": 1.03}, "notes_on_the_results": {"cautions": ["In cell 2, some interpolated modes away from Γ are imaginary, and are left out."]}}, "minimum_thermal_conductivity": {"method": "Cahill and Pohl's formula, for comparison, with the speeds of sound from Voigt's averages of VASP's r²SCAN+rVV10 elastic constants. For those a learned potential proposed how the ions follow a strain.", "known_error": "For about 75 oxides and nitrides, the value at 300 K was a median 1.0 times the measured one, and 0.7 to 1.6 for eight in ten. Such cells' Young's moduli average about a fifth under the measured ones, so the speeds are probably a tenth low.", "longitudinal_and_transverse_speeds_km_per_s": [5.61, 2.87], "at_300_k_w_per_m_k": 1.1, "at_high_temperature_w_per_m_k": 1.2}, "thermodynamics": {"method": "Our harmonic sums over the same r²SCAN+rVV10 modes of our DFT code, at constant volume.", "known_error": "They weren't checked against measurements. They leave out anharmonicity, expansion, the glass transition and the configurational entropy.", "heat_capacity_j_per_g_k": {"100 K": 0.192, "150 K": 0.291, "200 K": 0.368, "250 K": 0.427, "300 K": 0.472, "400 K": 0.53, "500 K": 0.563, "600 K": 0.584}, "vibrational_entropy_at_300_k_j_per_k_and_mole_of_atoms": 19.0, "zero_point_energy_mev_per_atom": 71.3}, "vibrations": {"method": "Our sums over the same harmonic r²SCAN+rVV10 modes and Allen–Feldman diffusivities of our DFT code, with the cells pooled. A participation ratio is 1 where all atoms share a mode's energy equally.", "known_error": "They weren't checked against measurements. In four cells of various glasses, VASP's wavenumbers agreed within about 5 cm⁻¹ (root mean square). So small a cell describes the lowest band poorly, and overstates a localised mode's participation ratio.", "columns": ["per cent of the modes", "their mean diffusivity in mm²/s", "per cent of the conductivity at 300 K", "their mean participation ratio at Γ", "per cent of the infrared intensity at Γ, by the Born charges of every cell"], "by_wavenumber_per_cm": {"0 to 50": [1.2, 1.115, 5.1, 0.17, 0.2], "50 to 100": [5.9, 0.593, 13.4, 0.33, 0.8], "100 to 150": [9.6, 0.484, 17.5, 0.37, 1.6], "150 to 200": [10.1, 0.42, 15.4, 0.41, 2.7], "200 to 250": [9.4, 0.381, 12.6, 0.43, 5.5], "250 to 300": [8.6, 0.346, 10.0, 0.43, 7.4], "300 to 350": [7.4, 0.275, 6.4, 0.4, 7.0], "350 to 400": [5.8, 0.2, 3.5, 0.33, 6.7], "400 to 450": [4.0, 0.164, 1.8, 0.22, 5.4], "450 to 500": [4.7, 0.189, 2.3, 0.22, 12.6], "500 to 550": [5.3, 0.233, 2.9, 0.24, 14.9], "550 to 600": [5.8, 0.223, 2.8, 0.26, 11.1], "600 to 650": [5.4, 0.213, 2.2, 0.23, 9.3], "650 to 700": [4.9, 0.216, 1.8, 0.21, 5.4], "700 to 750": [4.6, 0.18, 1.3, 0.18, 4.6], "750 to 800": [4.3, 0.132, 0.8, 0.12, 3.0], "800 to 850": [2.1, 0.055, 0.1, 0.06, 1.1], "850 to 900": [0.6, 0.014, 0.0, 0.03, 0.5], "900 to 950": [0.1, 0.043, 0.0, null, 0.0]}}, "dielectric_response": {"method": "Perturbation theory in r²SCAN+rVV10 by our DFT code, on a shifted 2×2×2 mesh, with the ions' part from the harmonic modes at Γ. One soft mode can dominate that part in a cell, so these are medians over every cell.", "known_error": "These weren't themselves checked against measurements. In 356 oxide cells both constants were a median 2% above those of a method in VASP, whose static constant erred by about 25% against measured oxides. That one was 1.6 to 1.8 times too high for five of nine films with much La or Zr, and only 0.4 to 0.6 of the four highest measured constants, those of Nb₂O₅, SrTa₂O₆, LaLuO₃ and a bismuth borate.", "electronic_dielectric_constant": 3.69, "static_dielectric_constant": 12.1, "mean_born_charges_e": {"Ga": 2.99, "O": -1.99, "Sn": 3.98}}, "run_times": ["r²SCAN+rVV10 relaxation, perturbation theory with a field and Allen–Feldman sums in our DFT code, 6 runs (97 to 102 atoms): 482 to 801 s each on 16 vCPUs (AMD EPYC)."]}